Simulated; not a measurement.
{"formula": "SiC", "space_group": "F-43m", "property": "point defect", "of": {"defect": "Sn on Si's site"}, "method": {"name": "r²SCAN supercell at one k-point, searched from several starting structures in PBEsol, corrected for its size, and set against HSE06's band edges, with the energies of the states that are stable or nearly so from a larger supercell of 144 atoms", "program": "VASP 6.6.1, with our DFT code for the band edges and the permittivity, and pydefect 0.10.1 for the correction", "known_error": "This sort of defect wasn't checked systematically, but donors' levels deeper than 0.1 eV were 0.4 eV from measured ones on average, and anion vacancies' 0.6 eV; formation energies were 0.5 eV off for Schottky and Frenkel pairs, nearly all in halides, and a like calculation of neutral oxygen vacancies was 0.8 eV off; those tests had no larger supercell."}, "notes": ["An electron that might trap itself beside it wasn't sought. Only the nearest neighbours are listed, so longer bonds may be left out.", "The remaining notes are on the crystal's structure and ground state.", "The gap in r²SCAN is typically 20 to 30% too narrow, by our tests."], "structure": {"cell": {"a": 4.356}, "sites": [["Si", "4a", 0, 0, 0], ["C", "4c", 0.25, 0.25, 0.25]], "relaxed_in": "r²SCAN", "starting_structure": "a measured one from the Crystallography Open Database"}, "values": {"host_band_gap_eV": 2.23, "stable_charges": [0], "transition_levels": [], "formation_energy_with_fermi_level_at_valence_band_top_eV": {"0": 2.47}, "formation_energy_with_fermi_level_in_mid_gap_eV": 2.47, "growth_for_these_energies": {"favours_the_defect": "most", "chemical_potentials_from_elements_at_0_K_eV": {"Sn": 0.0, "Si": -0.6}, "in_equilibrium_with": ["elemental C", "elemental Sn"]}}, "ground_state": {"method": "r²SCAN", "program": "our DFT code", "energy_above_hull_meV_per_atom": 0, "magnetic_order": "none"}, "notes_on_the_results": {"notes": ["Charges from +2 to −2 were calculated, in a supercell of 72 atoms whose images lie 9.7 Å apart. There, at one mean-value k-point, away from Γ, VASP relaxed 14 defect structures with PBEsol, and then, with r²SCAN, the best at each charge that the defect held. A relaxation stops, often at its first step in the second functional, once it is predicted to gain under 4 meV more in the first or 8 meV in the second, and that gain is counted. One that runs out of steps may have up to 50 meV left. The size correction (after Kumagai and Oba) uses a static permittivity of 9.8.", "Aligned by the mean electrostatic potential, HSE06's valence-band top lies 0.50 eV below r²SCAN's, and its conduction-band bottom 0.01 eV above r²SCAN's, whose gap is 1.72 eV with the supercell's settings. Unless it is said below, a deep level stays put while those edges move, so its depth changes by that edge's shift.", "With r²SCAN, VASP also relaxed the states that are stable or nearly so in a larger supercell, of 144 atoms whose images lie 12.7 Å apart, and corrected them likewise. That changed their energies by −0.02 eV at 0. The results include those changes, while the structures and any other state's energy are the first cell's. Counting from the valence-band top, the first cell alone gave no level in the gap.", "The defect is neutral at every Fermi level, with no level in the gap.", "At a charge of 0, it has 4 C at 2.10 Å, where Si had 4 C at 1.89 Å.", "The functionals r²SCAN, HSE06 and DD-RSH-CAM agree that this defect stays neutral, with no donor or acceptor level. These results aren't independent: each hybrid starts from r²SCAN's structures and spins and tries no other charge, and r²SCAN takes HSE06's band edges.", "Across a series of dopants on Si's site in this crystal, r²SCAN, HSE06 and DD-RSH-CAM mostly agree on the trend of the levels that all three give as values. Among 16 dopants, 63 pairs of those levels have the same charges and lie at least 5% of the gap apart in some functional, and all three put 58 of these pairs in the same order. That leaves out any level that one of them doesn't settle, on which they may agree less. On whether a dopant can turn positive, negative, both or neither anywhere in the gap, they agree for 14 of the 20 whose stable charges all three give."]}, "run_times": {"this_property": ["Our DFT code, r²SCAN single point (2 atoms, 432 k-points): 3 s on 4 vCPUs (AMD EPYC).", "Our DFT code, HSE06 single point with band energies (2 atoms, 432 k-points, bands at 1 k-point): 4 s on 16 vCPUs (AMD EPYC).", "Our DFT code, r²SCAN single point with band energies (2 atoms, 10×10×10 k-mesh, bands at 4 k-points): 3 s on 4 vCPUs (AMD EPYC).", "Our DFT code, r²SCAN DFPT Γ-point phonons, permittivity and Born charges with their ground state (2 atoms, 432 k-points, further k-points of its own for the field's response): 5 s on 4 vCPUs (AMD EPYC).", "pydefect, finite-size charge corrections, 11 runs: 2 to 3 s each on 4 vCPUs (AMD EPYC), summing to 28 s.", "Its runs, timed or not, include those on the perfect crystal, and any on an element, but not those behind its hull of competing phases."]}}